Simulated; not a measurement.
{"formula": "Ag2InAl", "space_group": "Pmm2", "property": "electric field gradients and quadrupole couplings", "method": {"name": "r²SCAN", "program": "dft", "known_error": "In our tests on 74 crystals, 83 quadrupole couplings of various elements lay typically 10% from the measured ones, and within 25% four times in five, though small ones can be far off."}, "notes": ["The gradients are for atoms at rest. Vzz is the tensor's principal value of largest size. A coupling is the size of eQVzz/h, for the isotope's tabulated quadrupole moment Q (Stone, IAEA, INDC(NDS)-0833, 2021). A site's number counts its element's sites in the structure's order.", "Spin–orbit coupling is left out, which can move the gradients at and beside In. In our tests it moved some heavy elements' by next to nothing, and Bi's in Bi₂Se₃ by over half."], "caution": "Some of these results are doubtful; see the notes after them.", "values": {"sites": {"Ag1": {"Vzz_1e21_V_per_m2": -2.03, "asymmetry": 0.76}, "Ag2": {"Vzz_1e21_V_per_m2": -2.81, "asymmetry": 0.17}, "In": {"Vzz_1e21_V_per_m2": -7.72, "asymmetry": 0.82, "isotope": "115In", "quadrupole_coupling_size_MHz": 144, "highest_NQR_line_MHz": 22.7}, "Al": {"Vzz_1e21_V_per_m2": -1.52, "asymmetry": 0.65, "Vzz_axis": "along c (towards a neighbouring Ag)", "isotope": "27Al", "quadrupole_coupling_size_MHz": 5.37, "highest_NQR_line_MHz": 1.51}}}, "structure": {"cell": {"a": 3.243, "b": 4.015, "c": 5.669}, "sites": [["Ag", "1a", 0, 0, 0], ["Ag", "1d", 0.5, 0.5, 0.2607], ["In", "1a", 0, 0, 0.5049], ["Al", "1d", 0.5, 0.5, 0.784]], "relaxed_in": "r²SCAN", "starting_structure": "a calculated one from the Alexandria database"}, "ground_state": {"method": "r²SCAN", "program": "dft", "energy_above_hull_meV_per_atom": 78, "magnetic_order": "none"}, "notes_on_the_results": {"notes": ["By Löwdin's projections, Al's p orbital along the axis of Vzz holds 0.90 electrons, and the two across it 0.72 each on average. These counts move charge from anions to cations, so they compare only between sites with like neighbours, and to about 0.03 electron. In our tests an imbalance of under 0.2 electron followed the gradient poorly.", "At Ag1, Ag2 and In, a coarser mesh of k-points may change the gradient by up to a quarter, or by 0.04 × 10²¹ V/m² where it is small.", "Where the asymmetry is near 1, Vzz's sign and axis say little."]}, "run_times": {"this_property": ["r²SCAN single point with electric field gradients, 2 runs (4 atoms): 17 s (5,304 k-points) and 38 s (13,300 k-points) on 16 vCPUs (AMD EPYC).", "r²SCAN single point (4 atoms, 2,880 k-points): 39 s on 4 vCPUs (AMD EPYC).", "Together these used 17 vCPU-minutes."]}}